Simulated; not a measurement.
{"formula": "Zn2GeO4", "space_group": "R-3", "property": "effective masses", "method": {"name": "r²SCAN without spin–orbit coupling or phonons, as the bare bands' conductivity masses, averaged over each edge's carriers at 300 K", "program": "The DFT code and BoltzTraP2 26.3.1"}, "notes": ["A carrier's mass is the harmonic mean over directions.", "The distance to the next band is the least at one k-point, among the states within 0.1 eV of the edge.", "The remaining notes are on the crystal's structure and ground state.", "A real form can lie above another if it is made at high pressure or temperature. DFT can also misrank two forms, as r²SCAN puts rutile above anatase, and hcp Co above bcc.", "The gap in r²SCAN is typically 20 to 30% too narrow, by our tests."], "caution": "Some of these results are doubtful; see the notes after them.", "values": {"electron_mass_mₑ": 0.31, "electron_masses_by_direction_mₑ": {"in the ab plane": 0.32, "along c": 0.3}, "electron_density_of_states_mass_mₑ": 0.31, "effective_density_of_conduction_states_at_300_K_per_cm3": 4.2e+18, "conduction_bottom_at": "Γ", "distance_to_the_next_conduction_band_eV": 2.7, "hole_mass_mₑ": 5.5, "hole_masses_by_direction_mₑ": {"in the ab plane": 20, "along c": 2.3}, "hole_density_of_states_mass_mₑ": 8.4, "effective_density_of_valence_states_at_300_K_per_cm3": 6.1e+20, "valence_top_at": "Γ", "distance_to_the_next_valence_band_eV": 0.0}, "structure": {"cell": {"a": 14.25, "c": 9.515}, "sites": [["Zn", "18f", 0.0215, 0.2118, 0.0843], ["Zn", "18f", 0.0244, 0.2153, 0.4172], ["Ge", "18f", 0.0197, 0.2143, 0.7499], ["O", "18f", 0.0026, 0.3279, 0.7484], ["O", "18f", 0.0844, 0.2089, 0.9037], ["O", "18f", 0.0878, 0.2107, 0.5976], ["O", "18f", 0.1015, 0.214, 0.2501]], "relaxed_in": "r²SCAN", "starting_structure": "a measured one from the Crystallography Open Database"}, "ground_state": {"method": "r²SCAN", "program": "dft", "energy_above_hull_meV_per_atom": 8, "magnetic_order": "none"}, "notes_on_the_results": {"notes": ["The remaining notes are on the crystal's structure and ground state.", "The crystal lies 8 meV per atom above another structure of this formula, one from Alexandria in space group P4_122."], "on_the_method": {"known_error": "We have no test on bands as narrow as its holes', whose masses depend strongly on the functional, and whose real carriers often hop as small polarons, while in our tests the electrons' masses of 12 semiconductors were 8% off HSE06's."}}, "run_times": {"this_property": ["r²SCAN single point with band energies, 6 runs (42 atoms, 3×3×3 k-mesh): from 17 s (bands at 36 k-points) to 2.5 min (bands at 320 k-points) on 16 vCPUs (AMD EPYC), summing to 7.4 min.", "BoltzTraP2, band interpolation and Boltzmann transport (42 atoms, 12 bands, 333 irreducible k-points): 11 s on 4 vCPUs (AMD EPYC).", "Together these used 2.0 vCPU-hours."]}}